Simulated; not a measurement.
{"formula": "La2Ru12As7", "space_group": "P-6", "property": "electric field gradients and quadrupole couplings", "method": {"name": "r²SCAN", "program": "dft", "known_error": "In our tests on 74 crystals, 83 quadrupole couplings of various elements lay typically 10% from the measured ones, and within 25% four times in five, though small ones can be far off."}, "notes": ["The gradients are for atoms at rest. Vzz is the tensor's principal value of largest size. A coupling is the size of eQVzz/h, for the isotope's tabulated quadrupole moment Q (Stone, IAEA, INDC(NDS)-0833, 2021). A site's number counts its element's sites in the structure's order."], "caution": "Some of these results are doubtful; see the notes after them.", "structure": {"cell": {"a": 9.76, "c": 4.044}, "sites": [["La", "1a", 0, 0, 0], ["La", "1d", "1/3", "2/3", 0.5], ["Ru", "3j", 0.0903, 0.3939, 0], ["Ru", "3j", 0.3944, 0.2174, 0], ["Ru", "3k", 0.0525, 0.7698, 0.5], ["Ru", "3k", 0.552, 0.1258, 0.5], ["As", "1e", "2/3", "1/3", 0], ["As", "3j", 0.0818, 0.6374, 0], ["As", "3k", 0.2702, 0.0458, 0.5]], "relaxed_in": "r²SCAN", "starting_structure": "a calculated one from the Alexandria database"}, "values": {"sites": {"La1": {"Vzz_1e21_V_per_m2": 3.23, "asymmetry": 0.0, "isotope": "139La", "quadrupole_coupling_size_MHz": 16.1, "highest_NQR_line_MHz": 3.45}, "La2": {"Vzz_1e21_V_per_m2": -1.5, "asymmetry": 0.0, "isotope": "139La", "quadrupole_coupling_size_MHz": 7.47, "highest_NQR_line_MHz": 1.6}, "Ru1": {"Vzz_1e21_V_per_m2": -3.79, "asymmetry": 0.07, "isotope": "101Ru", "quadrupole_coupling_size_MHz": 42.2, "highest_NQR_line_MHz": 12.6}, "Ru2": {"Vzz_1e21_V_per_m2": -2.17, "asymmetry": 0.56, "isotope": "101Ru", "quadrupole_coupling_size_MHz": 24.2, "highest_NQR_line_MHz": 6.87}, "Ru3": {"Vzz_1e21_V_per_m2": 3.07, "asymmetry": 0.32, "isotope": "101Ru", "quadrupole_coupling_size_MHz": 34.2, "highest_NQR_line_MHz": 10.1}, "Ru4": {"Vzz_1e21_V_per_m2": 7.51, "asymmetry": 0.91, "isotope": "101Ru", "quadrupole_coupling_size_MHz": 83.6, "highest_NQR_line_MHz": 22.4}, "As1": {"Vzz_1e21_V_per_m2": 11.6, "asymmetry": 0.0, "Vzz_axis": "along c", "isotope": "75As", "quadrupole_coupling_size_MHz": 87.1, "highest_NQR_line_MHz": 43.5}, "As2": {"Vzz_1e21_V_per_m2": 7.13, "asymmetry": 0.54, "Vzz_axis": "along c", "isotope": "75As", "quadrupole_coupling_size_MHz": 53.6, "highest_NQR_line_MHz": 28.1}, "As3": {"Vzz_1e21_V_per_m2": -2.88, "asymmetry": 0.44, "Vzz_axis": "at right angles to c", "isotope": "75As", "quadrupole_coupling_size_MHz": 21.7, "highest_NQR_line_MHz": 11.2}}}, "ground_state": {"method": "r²SCAN", "program": "dft", "energy_above_hull_meV_per_atom": 47, "magnetic_order": "none"}, "notes_on_the_results": {"notes": ["By Löwdin's projections, As1's p orbital along the axis of Vzz holds 1.12 electrons, and the two across it 1.13 each on average; As2's p orbital along the axis of Vzz holds 1.11 electrons, and the two across it 1.16 each on average; As3's p orbital along the axis of Vzz holds 1.17 electrons, and the two across it 1.15 each on average. These counts move charge from anions to cations, so they compare only between sites with like neighbours, and to about 0.03 electron. In our tests an imbalance of under 0.2 electron followed the gradient poorly.", "At La1, La2, Ru1, Ru2, Ru3 and Ru4, a coarser mesh of k-points may change the gradient by up to a quarter, or by 0.04 × 10²¹ V/m² where it is small.", "Where the asymmetry is near 1, Vzz's sign and axis say little."]}, "run_times": {"this_property": ["r²SCAN single point with electric field gradients, 2 runs (21 atoms): 30 s (300 k-points) and 82 s (784 k-points) on 16 vCPUs (Intel Xeon).", "r²SCAN single point (21 atoms, 300 k-points): 49 s on 16 vCPUs (Intel Xeon).", "Together these used 43 vCPU-minutes."]}}